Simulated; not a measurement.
{"formula": "PbBi2Te2S2", "space_group": "R-3m", "property": "spin–orbit splittings at the band edges", "method": {"name": "r²SCAN with spin–orbit coupling", "program": "dft", "known_error": "In our tests on 11 semiconductors with no atom heavier than tellurium, r²SCAN's split-off energies were typically 5% under the measured ones (in Carrier and Wei, arXiv:cond-mat/0403409), while its gaps are usually too narrow, and its spin splittings have had only one test against measurement (Sakano et al., arXiv:1205.3005)."}, "notes": ["The bands, and so the gap, were made self-consistent with spin–orbit coupling, with no atom moved.", "The crystal has an inversion, which with time reversal keeps every level twofold, so no band's spins are split.", "Coordinates of k are in the reciprocal axes of the conventional cell.", "The remaining notes are on the crystal's structure and ground state.", "The ground state's two gaps alone don't show whether spin–orbit coupling has inverted the bands.", "Without spin–orbit coupling, the gap in r²SCAN+rVV10 of a compound of Pb, Bi or Po can be far wider than the real one, as it is in PbTe and Bi₂Te₃.", "With spin–orbit coupling a gap in r²SCAN+rVV10 is usually too narrow, unless the bands are inverted, so it needn't be nearer the real one than the gap without."], "caution": "Some of these results are doubtful; see the notes after them.", "values": {"r²SCAN_gap_without_the_coupling_eV": 0.66, "r²SCAN_gap_with_the_coupling_eV": 0.08, "valence_top_at": "zone-boundary point k = (0, 0, 1.5)", "conduction_bottom_at": "zone-boundary point k = (0, 0, 1.5)", "valence_spin_splitting_meV": 0, "valence_spin_splitting_coefficient_α_eV_Å": 0, "conduction_spin_splitting_meV": 0, "conduction_spin_splitting_coefficient_α_eV_Å": 0}, "structure": {"cell": {"a": 4.242, "c": 40.772}, "sites": [["Pb", "3a", 0, 0, 0], ["Bi", "6c", 0, 0, 0.4177], ["Te", "6c", 0, 0, 0.1279], ["S", "6c", 0, 0, 0.2919]], "relaxed_in": "r²SCAN+rVV10", "starting_structure": "a calculated one from the Open Quantum Materials Database"}, "ground_state": {"method": "r²SCAN+rVV10", "program": "dft", "energy_above_hull_meV_per_atom": 0, "magnetic_order": "none"}, "notes_on_the_results": {"notes": ["In so narrow a gap the coupling may have inverted the bands, which this calculation doesn't check.", "Without the coupling, neither edge is a threefold level that lies clear of the other bands, so no split-off energy is given."]}, "run_times": {"this_property": ["r²SCAN single point, 2 runs (7 atoms): 6 s (64 k-points) and 11 s (196 k-points) on 4 vCPUs (Intel Xeon).", "r²SCAN single point with band energies, 2 runs (7 atoms, 64 k-points): 9 s (bands at 15 k-points) and 14 s (bands at 42 k-points) on 4 vCPUs (Intel Xeon).", "r²SCAN+SOC single point with band energies (7 atoms, 64 k-points, with a search for the band edges over many further k-points): 13 s on 16 vCPUs (Intel Xeon).", "Together these used 6.1 vCPU-minutes."]}}